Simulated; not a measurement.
{"formula": "ZnSnSb2", "space_group": "I-42d", "property": "Seebeck coefficient against doping and temperature", "of": {"carriers": "electrons"}, "method": {"name": "Boltzmann equation at a constant relaxation time, on HSE06's bands with spin–orbit coupling, as our own script fitted them to its levels and r²SCAN's", "program": "The DFT code and BoltzTraP2 26.3.1", "known_error": "In our tests on five undoped semimetals at 300 K, it had the wrong sign in two, and missed the measured coefficients by 8 to 79 μV/K, while it gave another, Fe₂VAl, a false gap of about 1 eV. In our tests on 16 doped crystals with gaps under 1 eV in r²SCAN, it missed 66 measured coefficients by 20 μV/K in the median, and nine in ten by under 70."}, "notes": ["BoltzTraP2 interpolated the bands from 216 k-points that symmetry leaves distinct, and misses further points near the edges by about 2 meV.", "The undoped values hang on the gap, and the coefficient above all on the assumption that electrons and holes have the same relaxation time. At 300 K they hold only for a perfect crystal, since a real one's defects can outnumber so few carriers.", "Each mass is that of one parabolic band with as many electrons and the same conductivity or Seebeck coefficient. Those are of the electrons alone, and count the undoped crystal's own among them.", "The values without an axis are for grains of all orientations side by side.", "While one sign of carrier conducts, the coefficient depends on how the relaxation time changes with energy, and not on its length. The second set of values has scattering in proportion to the density of states, which in doped crystals missed measurements by more, nearly always falling short, and sometimes had the wrong sign.", "Doping only moves the Fermi level in the static crystal's bands, which is crude at 10²¹ per cm³. Phonon drag and polarons are left out, and whether the crystal can be so doped or so heated isn't calculated.", "The remaining notes are on the crystal's structure and ground state.", "With spin–orbit coupling a gap in r²SCAN+rVV10 is usually too narrow, so it needn't be nearer the real one than the gap without."], "caution": "Some of these results are doubtful; see the notes after them.", "structure": {"cell": {"a": 6.28, "c": 12.601}, "sites": [["Zn", "4a", 0, 0, 0], ["Sn", "4b", 0, 0, 0.5], ["Sb", "8d", 0.2233, 0.25, 0.125]], "relaxed_in": "r²SCAN+rVV10", "starting_structure": "a calculated one from the Materials Project"}, "values": {"seebeck_coefficient_microvolt_per_K": null}, "ground_state": {"method": "r²SCAN+rVV10", "program": "dft", "energy_above_hull_meV_per_atom": 0, "magnetic_order": "none"}, "notes_on_the_results": {"notes": ["The fit to HSE06's levels misses by more than our check allows. So the figures are only a guide, and aren't counted as this crystal's values.", "The bands are r²SCAN's, corrected by a fit to HSE06's own levels at 62 k-points. Near the edges the fit misses a point that is left out of it by about 44 meV, on average.", "The bands have a gap of 0.40 eV, against a gap of 0.05 eV in r²SCAN with spin–orbit coupling. HSE06 was made self-consistent on a thin k-mesh, which can widen a narrow gap by about 0.05 eV.", "Within 0.3 eV of their bottom, the conduction bands have minima at Γ (one valley), at the zone-boundary point k = (0.5, 0.5, 0) (2 valleys, 0.12 eV higher) and at the zone-boundary point k = (0.5, 0.5, 0) (2 valleys, 0.20 eV higher). Here k is in the reciprocal axes of the conventional cell. Valleys with a barrier of under 15 meV between them count as one.", "The undoped crystal's own electrons and holes change the coefficient by 10 μV/K or more up to 10¹⁸ per cm³ at 600 K and up to 10¹⁹ at 900 K, and the second set's often at heavier doping and lower temperature too. Those values hang on the gap, and on giving electrons and holes the same relaxation time.", "A null Seebeck coefficient at one doping is where the Fermi level would lie over 0.5 eV beyond the gap, which wasn't calculated.", "The highest power factor is sought among the dopings of 10¹⁷ to 10²¹ per cm³ that give the coefficient the carriers' own sign, and leave the Fermi level within 0.5 eV of the gap. At 300 and 600 K its coefficient is under 100 μV/K in size, so the carriers' own conduction of heat would leave a poor thermoelectric.", "The remaining notes are on the crystal's structure and ground state.", "In r²SCAN+rVV10, a gap as narrow as this crystal's is often half the real one, or less."]}, "run_times": {"this_property": ["r²SCAN single point, 2 runs (8 atoms): 13 s (36 k-points) and 24 s (147 k-points) on 4 vCPUs (Intel Xeon).", "r²SCAN single point with band energies, 4 runs (8 atoms, 5×5×5 k-mesh): from 11 s (bands at 14 k-points) to 26 s (bands at 61 k-points) on 4 vCPUs (AMD EPYC), summing to 60 s.", "r²SCAN+SOC single point with band energies, 4 runs (8 atoms, 75 k-points): from 32 s (bands at 46 k-points) to 81 s (bands at 102 k-points) on 16 vCPUs (AMD EPYC), summing to 3.5 min.", "r²SCAN+SOC single point with band energies (8 atoms, 75 k-points, bands at 5 k-points): 63 s on 4 vCPUs (AMD EPYC).", "Gaussian-process model of a hybrid's correction to the bands, 5 runs: 1 to 2 s each on 4 vCPUs (AMD EPYC), summing to 9 s.", "HSE06+SOC single point with band energies, 4 runs (8 atoms, 16 k-points, light settings): from 4.8 min to 6.8 min (both of those: bands at 13 k-points) on 16 vCPUs (AMD EPYC), summing to 24 min.", "BoltzTraP2, band interpolation and Boltzmann transport (8 atoms, 14 bands, 216 irreducible k-points): 10 s on 4 vCPUs (AMD EPYC).", "BoltzTraP2, band interpolation and search for valleys (8 atoms, 14 bands, 216 irreducible k-points): 9 s on 4 vCPUs (AMD EPYC).", "Together these used 7.6 vCPU-hours."]}}